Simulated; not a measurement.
{"formula": "Sr2PdF6", "space_group": "Cmce", "property": "band gap under pressure", "method": {"name": "r²SCAN, from cells of slightly less and more volume with the shape and atoms relaxed, at 0 K", "program": "dft", "known_error": "In our tests of r²SCAN on nine mostly stiff crystals without moments, the gap's dE/d ln V was on average 1.0 eV from the measured one and its dE/dP 7 meV per GPa, though a soft crystal's error per GPa can be many times that."}, "notes": ["The remaining notes are on the crystal's structure and ground state.", "In our tests on compounds of Rh, Ir, Pd, Pt or Au with oxygen or a halogen, the gap in r²SCAN was typically 30 to 50% narrower than HSE06's, which may itself be too wide."], "caution": "Some of these results are doubtful; see the notes after them.", "values": {"gap_slope_with_pressure_meV_per_GPa": 9.3, "gap_slope_with_log_volume_eV": -0.67, "least_direct_gap_slope_with_log_volume_eV": -0.58, "hydrostatic_bulk_modulus_GPa": 72.0}, "structure": {"cell": {"a": 16.567, "b": 5.811, "c": 5.806}, "sites": [["Sr", "8d", 0.3362, 0, 0], ["Pd", "4a", 0, 0, 0], ["F", "8e", 0.25, 0.2417, 0.25], ["F", "16g", 0.0861, 0.1673, 0.8322]], "relaxed_in": "r²SCAN", "starting_structure": "a guess, made by putting other elements into another crystal's structure, and relaxing or resizing it with learned potentials"}, "ground_state": {"method": "r²SCAN", "program": "dft", "energy_above_hull_meV_per_atom": 1, "band_gap_eV": 2.02, "magnetic_order": "none"}, "notes_on_the_results": {"notes": ["With 2% less and more volume (steps of 0.02 in ln V), and the shape and atoms relaxed, the pressure changes by +1.51 and −1.37 GPa, which is a bulk modulus of 72.0 GPa. Each 1% of volume changes a by 0.23%, b by 0.39% and c by 0.38%.", "The r²SCAN gap changes by +13 meV when squeezed and by −14 meV when stretched, so dE/d ln V is −0.67 eV and dE/dP is 9.3 meV per GPa.", "The least direct gap changes by +11 meV when squeezed and by −12 meV when stretched, so its dE/d ln V is −0.58 eV and its dE/dP is 8.0 meV per GPa.", "A slope of under 1 eV in the volume is within the method's error, so even its sign is unsure."]}, "run_times": {"this_property": ["r²SCAN relaxation in a fixed cell, 6 runs (18 atoms, 160 k-points): from 12 s (2 steps) to 63 s (3 steps) on 16 vCPUs (AMD EPYC), summing to 2.4 min.", "r²SCAN single point with band energies, 3 runs (18 atoms, 36 k-points, bands at 54 k-points): 11 to 13 s each on 16 vCPUs (AMD EPYC), summing to 35 s.", "Together these used 47 vCPU-minutes."]}}